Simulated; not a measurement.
{"formula": "GeS", "space_group": "P4/nmm", "property": "surface energy and band edges", "of": {"face": "(1 0 3)", "termination": "S, with Ge at 0.48 Å beneath it as cut"}, "method": {"name": "r²SCAN+rVV10 on a slab, with HSE06 for the band edges that are marked so", "program": "dft", "known_error": "In our tests on ten faces, ionisation energies were on average 0.4 eV off in HSE06 and 0.8 in r²SCAN, and up to 1.1 and 1.7 too low (MgO), and seven faces' affinities 0.3 and 0.4 eV off on average, and up to 0.9 and 1.2; the surface energy is untested."}, "notes": ["The band edges are the crystal's own, and leave out the face's states in the gap.", "Layers, chains or molecules can stay where the learned potential left them, with forces under the limit, so the outer atoms' moves are unsure.", "The cut breaks 12.2 Ge–S (2.40 to 2.71 Å) bonds per nm², for the two new faces together.", "The slab is bare and stoichiometric. A learned potential (PET-OMat) chose its cut and starting positions, from which r²SCAN+rVV10 relaxed it, with its middle held. A reconstruction may have been missed."], "caution": "Some of these results are doubtful; see the notes after them.", "structure": {"origin_choice": 2, "cell": {"a": 3.836, "c": 5.617}, "sites": [["Ge", "2c", 0.25, 0.25, 0.2139], ["S", "2c", 0.25, 0.25, 0.7858]], "relaxed_in": "r²SCAN+rVV10", "starting_structure": "a guess, made by putting other elements into another crystal's structure, and relaxing or resizing it with learned potentials", "slab": {"atoms": 40, "thickness_A": 16.8, "surface_cell": {"a": 3.84, "b": 12.81, "gamma": 90.0}}}, "values": {"surface_energy_J_per_m2": null, "ionisation_energy_eV": 4.7, "electron_affinity_eV": 3.85, "ionisation_energy_hse06_eV": 4.82, "electron_affinity_hse06_eV": 3.67, "gap_at_face_eV": 0.63, "empty_surface_states_below_conduction_bottom_eV": 0.22, "tensile_surface_stress_averaged_over_directions_N_per_m": 1.6, "outer_atoms_move_out_from_slab_middle_A": {"S": 0.14}}, "measured": ["Measured on GeS (Pnma): electron affinity 4.11 eV (photoemission ionisation energy minus band gap).", "Measured on GeS (orthorhombic layered, Pnma): ionisation energy 5.74 eV (XPS).", "Measured on GeS (orthorhombic (GeS-type, Pnma)): ionisation energy 5.7 eV (photoemission)."], "ground_state": {"method": "r²SCAN+rVV10", "program": "dft", "energy_above_hull_meV_per_atom": 110, "magnetic_order": "none"}, "notes_on_the_results": {"notes": ["Relaxed in a learned potential, the crystal would itself distort in this face's cell. That may have lowered the surface energy by up to 0.04 J/m², so it isn't given as a value. The slab's free planes may have distorted too, so its other values are less sure.", "The surface stress isn't converged with thickness: a thinner slab gives 1.3 N/m.", "Another cut of this face, which the learned potential puts about as low or lower, wasn't calculated to the end or failed a check.", "The remaining notes are on the crystal's structure and ground state.", "Another structure of this formula, a measured one (COD 2107064) in space group Pnma, lies 90 meV per atom below the crystal.", "At its size, the gap in r²SCAN+rVV10 is typically 20 to 40% too narrow, by our tests, and can be under half the real one."]}, "run_times": {"this_property": ["The learned potential PET-OMat, first guess at the structure, which DFT may not use (4 atoms): 15 s on 4 vCPUs (AMD EPYC).", "The learned potential PET-OMat, screening and relaxations of candidate slabs, 4 runs (at most 128 atoms): from 26 s (1 face) to 94 s (12 faces) on 16 vCPUs (AMD EPYC), summing to 3.0 min.", "r²SCAN+rVV10 relaxation in a fixed cell, 12 runs (cell with vacuum): from 12 s (16 atoms, 24 k-points, 6 steps) to 45 s (48 atoms, 12 k-points, 7 steps) on 16 vCPUs (AMD EPYC), summing to 5.7 min.", "r²SCAN+rVV10 single point, 14 runs (cell with vacuum): from 9 s (16 atoms, 40 k-points) to 32 s (48 atoms, 20 k-points) on 16 vCPUs (AMD EPYC), summing to 3.8 min.", "r²SCAN+rVV10 single point, 8 runs: from 6 s (4 atoms, 360 k-points) to 30 s (32 atoms, 9 k-points, cell with vacuum) on 4 vCPUs (AMD EPYC), summing to 1.7 min.", "r²SCAN+rVV10 single point with band energies, 6 runs (cell with vacuum): from 17 s (24 atoms, 40 k-points, bands at 33 k-points) to 96 s (48 atoms, 20 k-points, bands at 22 k-points) on 16 vCPUs, summing to 4.2 min.", "r²SCAN+rVV10 single point with band energies, 2 runs (4 atoms, bands at 1 k-point): 5 s (245 k-points) and 5 s (216 k-points) on 4 vCPUs (AMD EPYC).", "HSE06 single point with band energies (4 atoms, 245 k-points, bands at 5 k-points): 11 s on 16 vCPUs (AMD EPYC).", "HSE06 single point, 6 runs (cell with vacuum): from 29 s (16 atoms, 15 k-points) to 84 s (28 atoms, 10 k-points) on 16 vCPUs (AMD EPYC), summing to 5.3 min.", "Together these used 6.1 vCPU-hours.", "These runs were for 6 cuts of its faces together."]}}